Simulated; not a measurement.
{"formula": "LiNb3O8", "space_group": "P2_1/c", "property": "the electronic and static permittivities, Born charges and optical vibrations at Γ", "method": {"name": "the dielectric response, starting from the crystal as relaxed in r²SCANh", "program": "our DFT code", "run_in": "r²SCANh", "by_quantity": ["birefringence: r²SCANh, of the electrons alone, at long wavelengths; in size", "refractive index: r²SCANh, of the electrons alone, at long wavelengths"], "in_general": "Perturbation theory gives the electronic permittivity and, except in most magnets, the Born charges. Where it can't take the ground state's functional, another stands in. Harmonic vibrations give the ions' part. Against measurements, r²SCAN's electronic permittivity was typically 5% off (HSE06's 2%), at worst 31% high or 66% low, and the top frequency 3%. Across 120 crystals, r²SCAN's static permittivity was typically 4% off below 20, and 21% above. Our DFT code gives the electrons' response and force constants. A repeat uses VASP. Our own scripts take slopes where runs give only forces or Berry phases, impose symmetry and sum rules, find the modes, and apply Gonze and Lee's formulas.", "caveats": ["Our DFT code calculated the response to a field and the vibrations at Γ by perturbation theory in r²SCANh, for the relaxed crystal. The force constants come from a coarser k-mesh than usual, and are corrected by the change that r²SCAN shows between the two. The field's k-mesh was a little too coarse. So the response is corrected by two thirds of the change that r²SCAN shows from that mesh to a converged one, since HSE06's electronic permittivity changed by about that share in our tests.", "Those differ slightly, which adds to the error of any difference between the runs, and can by itself fail a check."]}, "structure": {"cell": {"a": 7.468, "b": 5.012, "c": 15.288, "beta": 107.32}, "sites": [["Li", "4e", 0.2392, 0.2423, 0.0792], ["Nb", "4e", 0.0188, 0.7414, 0.1648], ["Nb", "4e", 0.2516, 0.745, 0.4258], ["Nb", "4e", 0.4912, 0.2327, 0.3314], ["O", "4e", 0.0001, 0.0617, 0.0986], ["O", "4e", 0.0851, 0.5847, 0.7838], ["O", "4e", 0.1478, 0.0659, 0.4509], ["O", "4e", 0.2363, 0.5975, 0.1551], ["O", "4e", 0.2789, 0.0819, 0.8452], ["O", "4e", 0.3527, 0.6035, 0.5395], ["O", "4e", 0.4144, 0.0675, 0.2179], ["O", "4e", 0.4613, 0.5782, 0.8994]], "relaxed_in": "r²SCANh", "starting_structure": "a measured one from the Crystallography Open Database"}, "values": {"electronic_permittivity": 4.87, "static_permittivity": 33.6, "refractive_index": 2.208, "birefringence": 0.098, "lowest_optical_vibration_at_Γ_in_cm⁻¹": 62, "highest_vibration_at_Γ_without_the_longitudinal_shift_in_cm⁻¹": 920, "highest_vibration_at_Γ_with_the_longitudinal_shift_in_cm⁻¹": 928}, "notes_on_the_results": {"notes": ["Our DFT code calculated the response to a field and the vibrations at Γ by perturbation theory in r²SCANh, for the relaxed crystal. The force constants come from a coarser k-mesh than usual, and are corrected by the change that r²SCAN shows between the two. The field's k-mesh was a little too coarse. So the response is corrected by two thirds of the change that r²SCAN shows from that mesh to a converged one, since HSE06's electronic permittivity changed by about that share in our tests. Uncorrected, its mean is 4.84.", "Electronic permittivity ε∞, with the ions held: 5.08 along b, and from 4.65 to 4.90 in the plane of a and c, with a mean of 4.87. Well below the gap and above the vibrations, the mean gives a refractive index of 2.208, and the birefringence is 0.098.", "Born charges in e, as means over directions, with their range over an element's sites: Li +1.33, Nb +6.26 to +7.37, O −2.78 to −2.46.", "Static permittivity, with the ions free and the cell held: 36.4 along b, and from 23.5 to 40.9 in the plane of a and c, with a mean of 33.6. Of the 28.7 that the ions add to the mean, 3.34 comes from the vibration at 81 cm⁻¹ (kinetic energy 87% Nb and 11% O), 2.84 from that at 225 cm⁻¹ (45% O, 37% Nb and 18% Li) and 2.35 from that at 238 cm⁻¹ (59% O and 37% Nb). The polar vibrations' mean frequency, weighted by what each adds and taken over inverse squares, is 169 cm⁻¹.", "Optical vibrations at Γ, without the longitudinal shift, run from 62 to 920 cm⁻¹, and number 141. The lowest one's kinetic energy is 79% Nb and 20% O, and the highest one's 95% O. With the field that a long polar wave brings, the highest frequency in any direction is 928 cm⁻¹."]}, "run_times": {"this_calculation": ["Our DFT code, r²SCANh DFPT Γ-point phonons with their ground state (48 atoms, 8 k-points): 3.3 h on 32 vCPUs (Intel Xeon).", "Our DFT code, r²SCAN DFPT Γ-point phonons with their ground state, 2 runs (48 atoms): 1.8 min (8 k-points) and 5.0 min (18 k-points) on 16 vCPUs.", "Our DFT code, r²SCANh single point (48 atoms, 6 k-points): 23 s on 16 vCPUs (AMD EPYC).", "Our DFT code, r²SCANh DFPT permittivity and Born charges with their ground state (48 atoms, 6 k-points): 9.2 min on 16 vCPUs (AMD EPYC).", "Our DFT code, r²SCAN DFPT permittivity and Born charges with their ground state (48 atoms, 6 k-points): 84 s on 16 vCPUs (AMD EPYC).", "Our DFT code, r²SCAN DFPT permittivity and Born charges with their ground state (48 atoms, 18 k-points, 18-point k-mesh for the density and further k-points of its own for the field's response): 36 s on 16 vCPUs (AMD EPYC).", "Together these used 111 vCPU-hours."]}}